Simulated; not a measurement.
{"formula": "MgCoP2O7", "space_group": "C2", "property": "altermagnetism and spin splitting", "method": {"name": "r²SCAN+U (U = 2.3 eV on Co)", "program": "our DFT code", "known_error": "Its classing of a given order agreed with a second analysis for all 137 antiferromagnets in our tests, so it is as sure as the calculated order and structure."}, "notes": ["In the calculated order, spins are opposed in all of the Co–Co pairs at 4.51 Å and in none at 5.27 Å. The real crystal's pattern can be another.", "The remaining notes are on the crystal's structure and ground state.", "In our tests on oxides, the gap in r²SCAN with a U missed measured ones by 0.5 eV on average, and was about as often too wide as too narrow.", "r²SCAN+U can choose the wrong magnetic order, or give one to a crystal that really has none."], "structure": {"cell": {"a": 6.492, "b": 8.298, "c": 4.509, "beta": 103.4}, "sites": [["Mg", "2a", 0, 0, 0], ["Co", "2a", 0, 0.6224, 0], ["P", "4c", 0.2183, 0.3165, 0.4072], ["O", "2b", 0, 0.3363, 0.5], ["O", "4c", 0.1212, 0.8126, 0.2872], ["O", "4c", 0.2154, 0.1629, 0.2242], ["O", "4c", 0.2364, 0.4671, 0.2195]], "relaxed_in": "r²SCAN+U (U = 2.3 eV on Co)", "starting_structure": "a calculated one from the Materials Project"}, "values": {"is_altermagnet": false, "largest_spin_moment_within_a_sphere_μB": 2.64}, "ground_state": {"method": "r²SCAN+U", "program": "our DFT code", "energy_above_hull_meV_per_atom": 5, "magnetic_order": "antiferromagnetic"}, "repeats": [{"of": "an analysis of altermagnetism", "report": ["VASP calculated it again in r²SCAN+U, from its magnetic order and with no atom moved. The largest moment in an atom's sphere is 2.66 μB, where it was 2.64.", "Spin symmetry: it isn't an altermagnet, since a translation takes one spin's atoms to the other's, which makes the two spins' bands the same at every k-point. None of the orders that the ground state searched is one.", "VASP made no search of its own for magnetic orders."], "run_times": {"this_calculation": ["Our DFT code, r²SCAN+U single point, 4 runs (22 atoms, spin-polarised): from 11 s (24 k-points, light settings) to 24 s (45 k-points) on 4 vCPUs (AMD EPYC), summing to 67 s.", "Our DFT code, r²SCAN+U single point (22 atoms, 192 k-points, spin-polarised): 29 s on 16 vCPUs (AMD EPYC).", "Our DFT code, r²SCAN+U search for the lowest filling of the orbitals, 2 runs (22 atoms, 12 k-points, spin-polarised, light settings): 14 s to 2.1 min each on 4 vCPUs (AMD EPYC)."]}}], "notes_on_the_results": {"notes": ["It isn't an altermagnet, since a translation takes one spin's atoms to the other's, which makes the two spins' bands the same at every k-point. None of the orders that were searched is one."]}}